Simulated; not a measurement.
{"formula": "Y3Ru4Ga4", "space_group": "Immm", "property": "magnetic ground state among collinear orders", "method": {"name": "r²SCAN", "program": "dft", "known_error": "On metals with no moment on V to Ni or in an f shell in our tests, it told rightly whether a magnet has a net moment or is an antiferromagnet in 4 of 7, gave moments to 7 of 18 that have no magnetic order, and made weak magnets' moments several times too large. Its competing phases and elements may have used any of our builds. Put on one zero, their energies agreed within 0.13 meV per atom in nine of ten, but about one magnetic run in fifty ended in another state."}, "notes": ["The moments are spins alone, and a site's is that within a sphere whose radius is about 0.4 of its atom's shortest bond.", "A label such as Y2 counts that element's sites, in the structure's order.", "r²SCAN can give a metal moments that are too large, or that the real one lacks, and can choose the wrong order."], "caution": "Some of these results are doubtful; see the notes after them.", "values": {"magnetic_order": "ferromagnetic", "kind_of_order_is_decided_in_this_method": false, "net_moment_μB_per_formula_unit": 1.65, "magnetisation_T": 0.095, "site_moments_μB": {"Y2": -0.03, "Ru2": -0.06, "Ru1": 0.94, "Ga2": -0.03}, "spin_polarisation_at_fermi_level_percent": -1, "list_of_orders": [{"order": "parallel spins", "energy_meV_per_magnetic_atom": 0}, {"order": "spins opposed in none of the Ru1–Ru1 pairs at 2.81 Å, none at 3.54 Å and all at 13.00 Å", "energy_meV_per_magnetic_atom": 1.7}, {"order": "spins opposed in 1/4 of the Ru1–Ru1 pairs at 2.81 Å, half at 3.54 Å and all at 13.00 Å (0.7 μB on Ru)", "energy_meV_per_magnetic_atom": 54}, {"order": "spins opposed in half of the Ru1–Ru1 pairs at 2.81 Å, none at 3.54 Å and all at 13.00 Å (0.6 μB on Ru)", "energy_meV_per_magnetic_atom": 66}, {"order": "spins opposed in all of the Ru1–Ru1 pairs at 2.81 Å, none at 3.54 Å and none at 13.00 Å (0.2 μB on Ru)", "energy_meV_per_magnetic_atom": 122}]}, "structure": {"cell": {"a": 3.548, "b": 4.306, "c": 26.622}, "sites": [["Y", "2a", 0, 0, 0], ["Y", "4j", 0.5, 0, 0.3551], ["Ru", "4i", 0, 0, 0.2555], ["Ru", "4j", 0.5, 0, 0.095], ["Ga", "4i", 0, 0, 0.45], ["Ga", "4j", 0.5, 0, 0.1896]], "relaxed_in": "r²SCAN", "starting_structure": "a calculated one from the Alexandria database"}, "ground_state": {"method": "r²SCAN", "program": "dft", "energy_above_hull_meV_per_atom": 85}, "notes_on_the_results": {"notes": ["By their coarse meshes of k-points, the list's energies can be several meV off.", "The polarisation is averaged over about 0.1 eV, and is negative since it favours the minority spin.", "The crystal's relaxation began in space group C2/m with 11 atoms in the primitive cell, and ended within 0.03 Å of the higher symmetry of space group Immm.", "The magnetic order is undecided, since the lowest states are too close to rank with confidence. One of them has opposed spins and no net moment, and the values are for another.", "This is the lowest state found from 12 collinear starts. The list's distances and energies, per magnetic atom, are from rougher runs with fewer k-points, on the structure relaxed from parallel spins. With the two compared states relaxed and with the full k-points, the best other state lies 2.5 meV per magnetic atom higher. The list leaves out further states, from +66 up. The atoms that count as magnetic here are half of the Ru.", "The ground state leaves out spin–orbit coupling, which is strong on Ru, and can change or remove the moments, and with them the order and any gap."]}}